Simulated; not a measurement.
{"formula": "Ba4SnF10", "space_group": "I4/m", "property": "Seebeck coefficient against doping and temperature", "of": {"carriers": "electrons"}, "method": {"name": "Boltzmann equation at a constant relaxation time, on HSE06's bands with spin–orbit coupling, as our own script fitted them to its levels and r²SCAN's", "program": "The DFT code and BoltzTraP2 26.3.1", "known_error": "In our only tests with gaps over 1 eV in r²SCAN, on three oxides and TiCoSb, whose gaps reach 2.2 eV, it fell short of all 14 measured coefficients, typically by a third."}, "notes": ["BoltzTraP2 interpolated the bands from 81 k-points that symmetry leaves distinct, and misses further points near the edges by about 1 meV.", "Each mass is that of one parabolic band with as many electrons and the same conductivity or Seebeck coefficient.", "The values without an axis are for grains of all orientations side by side.", "While one sign of carrier conducts, the coefficient depends on how the relaxation time changes with energy, and not on its length. The second set of values has scattering in proportion to the density of states, which in doped crystals missed measurements by more, nearly always falling short, and sometimes had the wrong sign.", "The highest power factor is sought among the dopings of 10¹⁷ to 10²¹ per cm³ that give the coefficient the carriers' own sign, and leave the Fermi level within 0.5 eV of the gap.", "Doping only moves the Fermi level in the static crystal's bands, which is crude at 10²¹ per cm³. Phonon drag and polarons are left out, and whether the crystal can be so doped or so heated isn't calculated.", "The remaining notes are on the crystal's structure and ground state.", "The gap of a halide in r²SCAN is typically 25 to 35% too narrow, by our tests."], "structure": {"cell": {"a": 9.671, "c": 6.123}, "sites": [["Ba", "8h", 0.2023, 0.3993, 0], ["Sn", "2a", 0, 0, 0], ["F", "4d", 0, 0.5, 0.25], ["F", "16i", 0.097, 0.1936, 0.2411]], "relaxed_in": "r²SCAN", "starting_structure": "a calculated one from the Alexandria database"}, "values": {"net_doping_per_cm3": [1e+18, 1e+19, 1e+20, 1e+21], "seebeck_coefficient_microvolt_per_K": {"300 K": [-609, -411, -223, -80], "600 K": [-703, -505, -308, -119], "900 K": [-738, -539, -341, -142]}, "seebeck_coefficient_with_scattering_by_density_of_states_microvolt_per_K": {"300 K": [-536, -338, -149, 6], "600 K": [-642, -444, -248, -72], "900 K": [-702, -504, -307, -122]}, "seebeck_coefficient_by_axis_microvolt_per_K": {"a": {"300 K": [-603, -406, -216, -71], "600 K": [-698, -500, -303, -116], "900 K": [-736, -538, -340, -142]}, "c": {"300 K": [-619, -422, -235, -95], "600 K": [-712, -513, -316, -124], "900 K": [-740, -542, -343, -141]}}, "conductivity_over_relaxation_time_1e18_per_ohm_m_s": {"300 K": [0.016, 0.16, 1.5, 9.1], "600 K": [0.0083, 0.083, 0.8, 5.8], "900 K": [0.0053, 0.053, 0.51, 4.1]}, "conductivity_over_relaxation_time_by_axis_1e18_per_ohm_m_s": {"a": {"300 K": [0.016, 0.15, 1.4, 8.1], "600 K": [0.0076, 0.076, 0.73, 5.2], "900 K": [0.0048, 0.048, 0.47, 3.7]}, "c": {"300 K": [0.017, 0.17, 1.6, 11], "600 K": [0.0096, 0.096, 0.93, 7.1], "900 K": [0.0063, 0.063, 0.61, 5.0]}}, "fermi_level_above_the_conduction_band_bottom_eV": {"300 K": [-0.12, -0.06, 0.01, 0.1], "600 K": [-0.32, -0.2, -0.08, 0.06], "900 K": [-0.54, -0.36, -0.18, 0.02]}, "conductivity_mass_in_electron_masses": {"300 K": [1.8, 1.8, 1.9, 3.1], "600 K": [3.4, 3.4, 3.5, 4.8], "900 K": [5.3, 5.3, 5.5, 6.9]}, "seebeck_mass_in_electron_masses": {"300 K": [2.4, 2.5, 2.5, 2.8], "600 K": [2.5, 2.5, 2.5, 2.2], "900 K": [2.2, 2.2, 2.2, 1.9]}, "highest_power_factor_over_relaxation_time_1e10_W_per_m_K2_s": {"300 K": 8.5, "600 K": 11, "900 K": 9.5}, "doping_at_that_power_factor_per_cm3": {"300 K": 3e+20, "600 K": 4e+20, "900 K": 5e+20}, "seebeck_coefficient_at_that_power_factor_microvolt_per_K": {"300 K": -155, "600 K": -191, "900 K": -199}, "gap_of_these_bands_eV": 5.94}, "ground_state": {"method": "r²SCAN", "program": "dft", "energy_above_hull_meV_per_atom": 53, "magnetic_order": "none"}, "notes_on_the_results": {"notes": ["The bands are r²SCAN's, corrected by a fit to HSE06's own levels at 36 k-points. Near the edges the fit misses a point that is left out of it by about 2 meV, on average.", "The bands have a gap of 5.94 eV, against a gap of 5.03 eV in r²SCAN with spin–orbit coupling.", "Within 0.3 eV of their bottom, the conduction bands have minima at the zone-boundary point k = (0.5, 0.5, 0) (2 valleys) and at the zone-boundary point k = (0.5, 0, 0.5) (4 valleys, 0.12 eV higher). Here k is in the reciprocal axes of the conventional cell. Valleys with a barrier of under 15 meV between them count as one."]}, "run_times": {"this_property": ["r²SCAN+SOC single point with band energies, 3 runs (15 atoms, 32 k-points): from 10 s (bands at 28 k-points) to 54 s (bands at 93 k-points) on 16 vCPUs, summing to 77 s.", "Gaussian-process model of a hybrid's correction to the bands, 3 runs: 1 to 2 s each on 4 vCPUs (Intel Xeon), summing to 4 s.", "HSE06+SOC single point with band energies, 3 runs (15 atoms, 3×3×3 k-mesh, light settings): from 68 s (bands at 9 k-points) to 2.3 min (bands at 12 k-points) on 32 vCPUs (Intel Xeon), summing to 4.8 min.", "BoltzTraP2, band interpolation and Boltzmann transport (15 atoms, 6 bands, 81 irreducible k-points): 5 s on 4 vCPUs (Intel Xeon).", "BoltzTraP2, band interpolation and search for valleys (15 atoms, 6 bands, 81 irreducible k-points): 2 s on 4 vCPUs (Intel Xeon).", "Together these used 2.9 vCPU-hours."]}}